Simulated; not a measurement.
{"formula": "RaSrBr4", "space_group": "R-3m", "property": "electric field gradients and quadrupole couplings", "method": {"name": "r²SCAN+rVV10", "program": "dft", "known_error": "In our tests on 74 crystals, 83 quadrupole couplings of various elements lay typically 10% from the measured ones, and within 25% four times in five, though small ones can be far off."}, "notes": ["The gradients are for atoms at rest. Vzz is the tensor's principal value of largest size. A coupling is the size of eQVzz/h, for the isotope's tabulated quadrupole moment Q (Stone, IAEA, INDC(NDS)-0833, 2021). A site's number counts its element's sites in the structure's order.", "We haven't compared a gradient at Ra with measurement, so the known error doesn't cover it.", "The values leave out spin–orbit coupling.", "The remaining notes are on the crystal's structure and ground state.", "Nearly all the compounds of Ra from which the hull is built are copies of like elements' compounds, so a missing competing phase is likelier than usual.", "The gap of a halide in r²SCAN+rVV10 is typically 25 to 35% too narrow, by our tests."], "values": {"sites": {"Ra": {"Vzz_1e21_V_per_m2": -1.27, "asymmetry": 0.0}, "Sr": {"Vzz_1e21_V_per_m2": -0.69, "asymmetry": 0.0, "isotope": "87Sr", "quadrupole_coupling_size_MHz": 5.07, "highest_NQR_line_MHz": 0.845}, "Br1": {"Vzz_1e21_V_per_m2": -1.66, "asymmetry": 0.0, "Vzz_axis": "along c (towards a neighbouring Ra)", "isotope": "79Br", "quadrupole_coupling_size_MHz": 12.4, "highest_NQR_line_MHz": 6.21}, "Br2": {"Vzz_1e21_V_per_m2": 1.89, "asymmetry": 0.0, "Vzz_axis": "along c (towards a neighbouring Sr)", "isotope": "79Br", "quadrupole_coupling_size_MHz": 14.1, "highest_NQR_line_MHz": 7.05}}}, "structure": {"cell": {"a": 5.391, "c": 26.189}, "sites": [["Ra", "3a", 0, 0, 0], ["Sr", "3b", 0, 0, 0.5], ["Br", "6c", 0, 0, 0.1302], ["Br", "6c", 0, 0, 0.3802]], "relaxed_in": "r²SCAN+rVV10", "starting_structure": "a guess, made by putting other elements into another crystal's structure, with its cell estimated from like compounds, by learned potentials and a fit to DFT's volumes"}, "ground_state": {"method": "r²SCAN+rVV10", "program": "dft", "energy_above_hull_meV_per_atom": 36, "magnetic_order": "none"}, "notes_on_the_results": {"notes": ["By Löwdin's projections, Br1's p orbital along the axis of Vzz holds 1.83 electrons, and the two across it 1.82 each on average; Br2's p orbital along the axis of Vzz holds 1.81 electrons, and the two across it 1.81 each on average. These counts move charge from anions to cations, so they compare only between sites with like neighbours, and to about 0.03 electron. In our tests an imbalance of under 0.2 electron followed the gradient poorly."]}, "run_times": {"this_property": ["r²SCAN+rVV10 single point with electric field gradients (6 atoms, 196 k-points): 15 s on 4 vCPUs (Intel Xeon).", "r²SCAN+rVV10 single point (6 atoms, 196 k-points): 25 s on 4 vCPUs (Intel Xeon).", "Together these used 2.7 vCPU-minutes."]}}